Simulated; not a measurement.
{"formula": "Na3Li3ZnF8", "space_group": "R-3m", "property": "electric field gradients and quadrupole couplings", "method": {"name": "r²SCAN", "program": "dft", "known_error": "In our tests on 74 crystals, 83 quadrupole couplings of various elements lay typically 10% from the measured ones, and within 25% four times in five, though small ones can be far off."}, "notes": ["The gradients are for atoms at rest. Vzz is the tensor's principal value of largest size. A coupling is the size of eQVzz/h, for the isotope's tabulated quadrupole moment Q (Stone, IAEA, INDC(NDS)-0833, 2021). A site's number counts its element's sites in the structure's order.", "The remaining notes are on the crystal's structure and ground state.", "The gap of a halide in r²SCAN is typically 25 to 35% too narrow, by our tests."], "structure": {"cell": {"a": 6.014, "c": 15.578}, "sites": [["Na", "9d", 0.5, 0, 0.5], ["Li", "9e", 0.5, 0, 0], ["Zn", "3a", 0, 0, 0], ["F", "6c", 0, 0, 0.2595], ["F", "18h", 0.1618, 0.8382, 0.0711]], "relaxed_in": "r²SCAN", "starting_structure": "a calculated one from the Alexandria database"}, "values": {"sites": {"Na": {"Vzz_1e21_V_per_m2": -0.98, "asymmetry": 0.43, "Vzz_axis": "at 44° to its shortest bond (to F)", "isotope": "23Na", "quadrupole_coupling_size_MHz": 2.45, "highest_NQR_line_MHz": 1.26}, "Li": {"Vzz_1e21_V_per_m2": -0.042, "asymmetry": 0.2, "isotope": "7Li", "quadrupole_coupling_size_MHz": 0.041, "highest_NQR_line_MHz": 0.021}, "Zn": {"Vzz_1e21_V_per_m2": 1.5, "asymmetry": 0.0, "isotope": "67Zn", "quadrupole_coupling_size_MHz": 4.41, "highest_NQR_line_MHz": 1.32}, "F1": {"Vzz_1e21_V_per_m2": 0.43, "asymmetry": 0.0}, "F2": {"Vzz_1e21_V_per_m2": 3.13, "asymmetry": 0.16}}}, "ground_state": {"method": "r²SCAN", "program": "dft", "energy_above_hull_meV_per_atom": 46, "magnetic_order": "none"}, "run_times": {"this_property": ["r²SCAN single point with electric field gradients (15 atoms, 6×6×6 k-mesh): 14 s on 4 vCPUs (Intel Xeon)."]}}